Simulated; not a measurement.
{"formula": "Sr3Pt8Ga", "space_group": "R3m", "property": "relaxed structure and formation energy", "method": {"name": "r²SCAN", "program": "our DFT code", "known_error": "On alloys and other crystals with few anions or none in our tests, it missed measured formation enthalpies by 0.05 eV per atom and volumes by 1.5% on average. Its competing phases and elements may have used any of our builds. Put on one zero, their energies agreed within 0.13 meV per atom in nine of ten, but about one magnetic run in fifty ended in another state."}, "notes": ["The values with spin–orbit coupling rest on a further run, with no atom moved. All the others leave it out. In our tests on six compounds, our DFT code and VASP differed by 0.01 eV per atom on average in the coupling's effect on the formation energy.", "The hull is built from a list of measured and predicted phases of these elements, in the same method. Most of those were relaxed by a learned potential and then loosely by DFT, which in a few left the potential's cell as it was.", "In our tests the cohesive energies of 22 transition metals missed by 0.4 eV per atom on average, and a compound carries its elements' errors in proportion.", "The states at the Fermi level are averaged over about 0.1 eV.", "A label such as Sr1 counts that element's sites, in the structure's order.", "The formation energy is relative to fcc Sr (ferromagnetic in r²SCAN, unlike the real metal; the moments lower that metal by about 8 meV per Sr atom), fcc Pt and α-Ga.", "Our list of phases has no other structure of this formula, so none was compared."], "caution": "Some of these results are doubtful; see the notes after them.", "values": {"formation_energy_eV_per_atom": -0.795, "energy_above_hull_meV_per_atom": 70, "cohesive_energy_eV_per_atom": 5.27, "band_gap_eV": 0.0, "states_at_fermi_level_per_eV_per_atom": 0.36, "unenhanced_sommerfeld_coefficient_mJ_per_K2_per_mol_of_atoms": 0.84, "density_g_per_cm3": 13.48, "volume_Å3_per_atom": 19.44, "magnetic_order": "none", "formation_energy_with_spin_orbit_eV_per_atom": -0.756, "band_gap_with_spin_orbit_eV": 0.0, "states_at_fermi_level_with_spin_orbit_per_eV_per_atom": 0.38, "dimensions_of_bonding": 3, "is_polar": true, "nearest_neighbours_Å": {"Pt–Ga": 2.65, "Pt–Pt": 2.69, "Sr–Pt": 3.08}, "neighbours": {"Sr1": "12 Pt (3 at 3.09, 3 at 3.21 and 6 at 3.27 Å), 3 Ga at 3.20 Å and 1 Sr at 3.46 Å", "Sr2": "12 Pt (3 at 3.20, 3 at 3.22 and 6 at 3.23 Å) and 4 Sr (1 at 3.46 and 3 at 3.47 Å)", "Sr3": "12 Pt (6 at 3.08, 3 at 3.29 and 3 at 3.48 Å), 3 Sr at 3.47 Å and 1 Ga at 3.68 Å", "Pt1": "6 Pt (3 at 2.69 and 3 at 2.75 Å), 3 Ga at 3.18 Å and 3 Sr at 3.21 Å", "Pt2": "6 Pt (3 at 2.74 and 3 at 2.75 Å) and 6 Sr (3 at 3.22 and 3 at 3.29 Å) [icosahedron]", "Pt3": "1 Ga at 2.65 Å, 6 Pt (4 at 2.75 and 2 at 2.76 Å) and 5 Sr (2 at 3.23, 2 at 3.27 and 1 at 3.48 Å) [icosahedron]", "Pt4": "6 Pt at 2.69 to 2.76 Å and 4 Sr (2 at 3.08, 1 at 3.09 and 1 at 3.20 Å)", "Ga": "6 Pt (3 at 2.65 and 3 at 3.18 Å) and 4 Sr (3 at 3.20 and 1 at 3.68 Å) [6 more Pt at 3.58 Å]"}, "lowest_mixture_of_other_formulas": [{"formula": "SrPt3", "space_group": "R-3m", "share_of_atoms": 0.5, "formation_energy_eV_per_atom": -0.782, "structure_is_from": "OQMD"}, {"formula": "SrPt2", "space_group": "Fd-3m", "share_of_atoms": 0.25, "formation_energy_eV_per_atom": -0.946, "structure_is_from": "the Materials Project"}, {"formula": "SrPt3Ga2", "space_group": "P6/mmm", "share_of_atoms": 0.25, "formation_energy_eV_per_atom": -0.947, "structure_is_by_analogy": true}], "energy_above_that_mixture_meV_per_atom": 70}, "structure": {"cell": {"a": 5.503, "c": 26.682}, "sites": [["Sr", "3a", 0, 0, 0], ["Sr", "3a", 0, 0, 0.1298], ["Sr", "3a", 0, 0, 0.5154], ["Pt", "3a", 0, 0, 0.3152], ["Pt", "3a", 0, 0, 0.8169], ["Pt", "9b", 0.1664, 0.8336, 0.3995], ["Pt", "9b", 0.1664, 0.8336, 0.9006], ["Ga", "3a", 0, 0, 0.6533]], "relaxed_in": "r²SCAN", "before_relaxation": {"source": "a guess, made by putting other elements into a known structure and scaling its cell", "space_group": "R3m", "cell": {"a": 5.517, "c": 26.889}, "sites": [["Sr", "3a", 0, 0, 0], ["Sr", "3a", 0, 0, 0.1274], ["Sr", "3a", 0, 0, 0.5061], ["Pt", "3a", 0, 0, 0.3148], ["Pt", "3a", 0, 0, 0.8152], ["Pt", "9b", 0.1674, 0.8326, 0.3982], ["Pt", "9b", 0.1668, 0.8332, 0.8987], ["Ga", "3a", 0, 0, 0.6287]]}}, "notes_on_the_results": {"notes": ["DFT reaches this structure both by itself and after a learned potential has taken the relaxation's first steps. No distortion of lower symmetry was looked for, except any that an order of spins or orbitals brings, so the crystal may be unstable against one.", "The crystal's relaxation moved far from the starting structure.", "No lower state came from starting with parallel spins."]}, "run_times": {"relaxation_and_ground_state": ["The learned potential PET-MAD, first guess at the structure, which DFT may not use (12 atoms): 19 s on 4 vCPUs (AMD EPYC).", "Our DFT code, r²SCAN single point, 6 runs (12 atoms): from 10 s (196 k-points, light settings) to 59 s (500 k-points) on 4 vCPUs, summing to 3.1 min.", "Our DFT code, r²SCAN relaxation (12 atoms, 196 k-points, 5 steps): 10 s on 16 vCPUs (AMD EPYC).", "Our DFT code, r²SCAN relaxation (12 atoms, 64 k-points, 6 steps): 24 s on 4 vCPUs (Intel Xeon).", "Our DFT code, r²SCAN single point with band energies (12 atoms, 196 k-points, bands at 98 k-points): 13 s on 16 vCPUs (AMD EPYC).", "Our DFT code, r²SCAN single point with density of states (12 atoms, 108 k-points, 864-point k-mesh for the density of states): 13 s on 16 vCPUs (AMD EPYC).", "Our DFT code, r²SCAN+SOC single point with density of states (12 atoms, 108 k-points, 864-point k-mesh for the density of states): 33 s on 16 vCPUs (AMD EPYC).", "Together these used 34 vCPU-minutes."]}}